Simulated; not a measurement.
{"fragment": "Al(CH3CH(CH2)CH3)2(CH2CHCH2)", "formula": "AlC11H23", "abbreviations": {"CH3CH(CH2)CH3": "isobutyl, C4H9"}, "face": "CoAl(110)", "about": "Part of a network of reactions for the thermal atomic layer deposition of CoAl on itself. The slab was cut from the crystal at rev-vdW-DF2's lattice (a = 2.839 Å), and is 6.2 Å thick, with its lowest 50% of atoms held and Al and Co outermost. It's the face that NiAl and RhAl have lowest in rev-vdW-DF2, and its surface energy is 5% above that of CoAl's own lowest, (210), at the middle of the film's range of chemical potentials. In rev-vdW-DF2's tests of this slab with Cl, CO and an adatom, a finer k-mesh than the energies' moved an energy of adsorption by up to 0.02 eV (0.8%), a wider cell (where the site was the same) by 0.006 eV (0.3%), and more held layers by 0.04 eV (1.9%), where the percentages are of those energies' mean size. The clean slab has no moment in rev-vdW-DF2, but r²SCAN+rVV10 has a magnetic state that is 41 meV an atom lower, which isn't used.", "method": "Plane-wave PAW DFT. rev-vdW-DF2 made the structures and vibrations, from starts that learned potentials proposed, and r²SCAN+rVV10, optB88-vdW and RPBE are single points on those structures. optB88-vdW is close kin to rev-vdW-DF2, so their agreement shows little, and RPBE has no dispersion, so it binds large fragments too weakly. A star marks what is adsorbed. Each fragment is alone in its cell on a clean face, where a film that grows is crowded and rough. Energies are electronic, with no zero-point energy unless they say so. The slab is Al56Co56, with its lowest 56 atoms held, in a cell of 1.60 nm² by 25 Å, with a dipole correction. Its k-mesh is 2×2 shifted for structures and 2×2 shifted for energies, which are extrapolated from a Gaussian smearing of 0.2 eV. Each energy had a search for lower electronic states. rev-vdW-DF2's also tested for a magnet, and the other methods have spin only where it found one. Free molecules and solids were relaxed in rev-vdW-DF2 too, in cells and meshes of their own, and each method has one cutoff for them and the slab. Atoms count as bonded within 1.22 times the sum of their covalent radii plus 0.1 Å, and hollows of different stacking aren't told apart. Wavenumbers are with the slab held still, so by the reduced mass the stretch of a bond to one of its atoms is too low, by up to about half where that atom is much the lighter.", "search": "The learned potential PET-MAD relaxed 112 starts, which were made by docking it at random sites. It then tried 96 changes to the lowest. Another learned potential relaxed 144 more starts. DFT relaxed 4 of the proposed structures.", "known_errors": ["Against 9 binding energies of H, O and small molecules on Ru, Rh and Ir, derived from measurements, the mean absolute error was 0.33 eV (29% of the mean size) in rev-vdW-DF2, 0.49 (43%) in r²SCAN+rVV10, 0.33 (29%) in optB88-vdW and 0.29 (25%) in RPBE. In rev-vdW-DF2, all of them were too strong. RPBE's error is mostly that of NH₃ and two alkanes, which it binds too weakly or not at all. In rev-vdW-DF2, 7 differences between them of over 0.2 eV (0.61 on average) were 25% off, and 100% had the right sign. So rev-vdW-DF2 missed our pass mark (0.2 eV and 25%, with differences under 50% off and 85% right in sign). Trends between faces are barely tested. No measured case had a halogen, a precursor or a large ligand, or was on Mo or a compound.", "In all 26 whole reactions that were checked against tabulated enthalpies (of metal halides, carbonyls and RuO₄), all four methods put the way from the gaseous precursor to the film too far uphill, by a mean 1.6 to 1.9 eV a molecule (47% to 57% of the mean size). Their spread doesn't show this error, and how it's shared among the steps is unknown.", "A random 75 early fragments were searched again, about three times as hard and from another seed. In rev-vdW-DF2 that found a state over 0.1 eV lower (3% of a mean formation energy) in 6 of them, by at most 0.8 eV. The larger ones among them had had about 50 to 65 starts on PET-MAD, where later ones have 112."], "first_starts_that_became_something_else_on_PET-MAD": {"Al(CH3CH(CH2)CH3)2* + CH2CHCH2*": 11, "Al(CH3CH(CH2)CH3)(CH2CHCH2)* + CH3CH(CH2)CH3*": 6, "Al(CH3CH(CH2)CH3)2(CH2CHCH)* + H*": 2}, "adsorption_energy_eV": {"reaction": "Al(CH3CH(CH2)CH3)2(CH2CHCH2)(g) → Al(CH3CH(CH2)CH3)2(CH2CHCH2)*", "rev-vdW-DF2": -3.15, "r²SCAN+rVV10": -3.45, "optB88-vdW": -3.05, "RPBE": -0.93, "range": "2.52 eV, 95% of their mean size (0.40 eV without RPBE)", "signs": "agree"}, "formation_energy_eV": {"reaction": "Al(solid) + 11 CH4(g) → Al(CH3CH(CH2)CH3)2(CH2CHCH2)* + 10.5 H2(g)", "rev-vdW-DF2": 5.33, "r²SCAN+rVV10": 6.0, "optB88-vdW": 5.19, "RPBE": 9.2, "range": "4.01 eV, 62% of their mean size (0.81 eV without RPBE)", "signs": "agree"}, "desorption": {"about": "Whole, by detailed balance with an ideal gas, assuming that every collision sticks with no barrier, on 15 sites a nm². It may react sooner. The adsorbate's atoms vibrate harmonically on a rigid slab, with imaginary modes and those under 50 cm⁻¹ raised to that, which understates the entropy of what is loosely bound.", "°C": [200, 300, 400], "rev-vdW-DF2_zero_point_change_on_adsorbing_eV": -0.08, "free_energy_of_adsorption_at_10_Pa_eV": {"rev-vdW-DF2": [-1.69, -1.38, -1.07], "r²SCAN+rVV10": [-1.99, -1.68, -1.37], "optB88-vdW": [-1.59, -1.28, -0.97], "RPBE": [0.52, 0.84, 1.15]}, "log10_rate_constant_per_s": {"rev-vdW-DF2": [-14.3, -8.4, -4.3], "r²SCAN+rVV10": [-17.5, -11.0, -6.5], "optB88-vdW": [-13.2, -7.5, -3.6], "RPBE": [9.4, 11.1, 12.3], "range": [26.9, 22.1, 18.8], "range_without_RPBE": [4.3, 3.5, 2.9]}}, "in_rev-vdW-DF2": {"bonded": "Al to 2 Al and 2 Co; C to 1 Co (×3)", "bonds_to_the_slab_Å": {"Al1–Co(s)": [2.41, 2.75], "Al1–Al(s)": [2.8, 3.1], "C28–Co(s)": [2.06], "C31–Co(s)": [2.1], "C33–Co(s)": [2.08]}, "own_bonds_Å": {"Al1–C2": 2.01, "C2–C5": 1.53, "C5–C7": 1.53, "C5–C11": 1.53, "Al1–C15": 2.06, "C15–C18": 1.53, "C18–H19": 1.15, "C18–C20": 1.53, "C18–C24": 1.52, "C28–C31": 1.44, "C31–C33": 1.48}, "bader_charge_e": -0.12, "bader_charges_e": {"Al1": 1.98, "C2": -0.65, "C5": 0.07, "C7": 0.02, "C11": 0.02, "C15": -0.64, "C18": 0.06, "C20": 0.02, "C24": 0.01, "C28": -0.2, "C31": -0.18, "C33": -0.28}, "work_function_eV": {"clean": 5.01, "with_it": 4.52}, "d_band_centre_of_the_bonded_atoms_when_clean_eV": -0.72, "largest_move_of_a_slab_atom_Å": 0.26, "wavenumbers_cm-1": "39 41 56 61 70 79 91 95 115 117 139 142 154 181 192 214 232 246 261 274 315 317 343 370 376 380 415 421 439 489 557 581 607 639 660 748 803 809 882 891 892 900 931 932 940 941 942 973 999 1005 1044 1047 1080 1119 1132 1143 1150 1155 1173 1181 1202 1222 1253 1283 1288 1332 1340 1341 1356 1359 1372 1381 1402 1423 1423 1427 1427 1431 1439 1442 1444 1446 2331 2674 2836 2862 2864 2905 2907 2909 2913 2915 2918 2933 2959 2964 2965 2967 2981 2983 2988 2989 2991 2991 3048", "poses_and_their_eV_above_it_on_the_structures_mesh": [["Al to 2 Al and 2 Co; C to 1 Co (×3)", 0.0], ["Al to 2 Al and 2 Co; C to 1 Co (×3)", 0.27]], "structure_Å": "Al1 0.00 0.00 2.02; C2 -0.35 1.42 3.40; H3 -0.56 0.89 4.35; H4 0.68 1.82 3.52; C5 -1.33 2.59 3.25; H6 -1.28 2.97 2.20; C7 -0.96 3.77 4.15; H8 -0.99 3.48 5.21; H9 -1.66 4.61 4.00; H10 0.05 4.14 3.92; C11 -2.77 2.15 3.50; H12 -3.47 3.00 3.39; H13 -3.10 1.38 2.78; H14 -2.89 1.74 4.51; C15 0.89 -1.61 2.93; H16 0.60 -1.45 4.00; H17 0.38 -2.55 2.64; C18 2.39 -1.86 2.88; H19 2.68 -2.02 1.78; C20 2.80 -3.15 3.59; H21 3.88 -3.35 3.48; H22 2.25 -4.01 3.18; H23 2.57 -3.08 4.67; C24 3.20 -0.67 3.39; H25 2.95 0.26 2.85; H26 2.98 -0.49 4.46; H27 4.28 -0.83 3.28; C28 -4.13 -3.04 1.96; H29 -5.15 -3.17 2.33; H30 -3.45 -3.82 2.34; C31 -3.61 -1.71 1.89; H32 -4.29 -0.90 2.20; C33 -2.16 -1.41 2.02; H34 -1.62 -2.30 2.38; H35 -2.03 -0.60 2.77; Al(s) 0.64 -1.73 -0.09; Al(s) -1.68 1.58 -0.05; Co(s) -1.70 -0.91 0.06; Co(s) 0.64 0.75 -0.18; Co(s) -4.01 -2.51 -0.02"}, "doubts": ["Some of these results are doubtful; see the notes after them."], "notes_on_the_results": {"doubts": ["It had the program's warning on its electronic state: unconfirmed nonmagnetic state.", "It is 0.27 eV higher in rev-vdW-DF2 in the lowest pose found with no bond past the usual limit.", "In DFT 1 of its 4 starts didn't stay whole, and the lowest of those became Al(CH3CH(CH2)CH3)2* + CH2CHCH2*, so this minimum may be a high and short-lived one, whose energy is no guide to how strongly the face binds it."]}, "run_times": ["a search for a fragment's poses with the learned potential PET-MAD (147 atoms): 1,492 s on 16 vCPUs (AMD EPYC).", "relaxations with a learned potential, and not DFT (147 atoms): 53 s on one shared H100.", "rev-vdW-DF2 relaxation of a slab, 5 runs (112 to 147 atoms): 90 to 2,245 s each on 16 vCPUs (AMD EPYC, Intel Xeon).", "rev-vdW-DF2 single point on a slab, with a search for lower electronic states, 3 runs (112 to 147 atoms): 39 to 1,637 s each on 16 vCPUs (AMD EPYC).", "r²SCAN+rVV10 single point on a slab, with a search for lower electronic states, 2 runs (112 to 147 atoms): 229 to 495 s each on 16 vCPUs (AMD EPYC, Intel Xeon).", "optB88-vdW single point on a slab, with a search for lower electronic states, 2 runs (112 to 147 atoms): 59 to 241 s each on 16 vCPUs (AMD EPYC, Intel Xeon).", "RPBE single point on a slab, with a search for lower electronic states, 2 runs (112 to 147 atoms): 37 to 52 s each on 16 vCPUs (AMD EPYC).", "rev-vdW-DF2 force constants of an adsorbate by finite differences in the DFT code, 6 runs (147 atoms): 730 to 1,531 s each on 16 vCPUs (AMD EPYC, Intel Xeon)."]}